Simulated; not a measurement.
{"formula": "MnNiRhSn", "space_group": "F-43m", "property": "relaxed structure and formation energy", "method": {"name": "r²SCAN", "program": "dft", "known_error": "On magnetic metals in our tests, it missed measured formation enthalpies by 0.08 eV per atom and volumes by 2% on average. Its competing phases and elements may have used any of our builds. Put on one zero, their energies agreed within 0.13 meV per atom in nine of ten, but about one magnetic run in fifty ended in another state."}, "notes": ["A learned potential took the relaxation's first steps, and DFT finished it. No distortion of lower symmetry was looked for, except any that an order of spins or orbitals brings, so the crystal may be unstable against one.", "The values with spin–orbit coupling rest on a further run, with no atom moved and the spins started along c. All the others leave it out.", "The hull is built from a list of measured and predicted phases of these elements, in the same method. Most of those were relaxed by a learned potential and then loosely by DFT, which in a few left the potential's cell as it was.", "In our tests the cohesive energies of 22 transition metals missed by 0.4 eV per atom on average, and a compound carries its elements' errors in proportion.", "The states at the Fermi level are averaged over about 0.1 eV.", "Our list of phases has no other structure of this formula, so none was compared.", "The relaxed crystal is itself among the listed phases, one from the Materials Project.", "r²SCAN puts grey tin, the reference for Sn, about 0.1 eV per atom too far below white tin, the metal (against the real difference in Mehl et al., arXiv:2010.07168). So a metal's formation energy can be about 0.1 eV too high for each Sn atom, as our fit to measured intermetallics also finds, with a wide scatter. That changes its energy above the hull only where elemental Sn is a competing phase.", "r²SCAN can give a metal moments that are too large, or that the real one lacks, and can choose the wrong order."], "values": {"formation_energy_eV_per_atom": -0.373, "energy_above_hull_meV_per_atom": 52, "cohesive_energy_eV_per_atom": 4.52, "band_gap_eV": 0.0, "states_at_fermi_level_per_eV_per_atom": 0.83, "unenhanced_sommerfeld_coefficient_mJ_per_K2_per_mol_of_atoms": 1.96, "density_g_per_cm3": 9.5, "volume_Å3_per_atom": 14.65, "magnetic_order": "ferromagnetic", "kind_of_order_is_decided_in_this_method": true, "net_moment_μB_per_formula_unit": 4.98, "formation_energy_with_spin_orbit_eV_per_atom": -0.37, "band_gap_with_spin_orbit_eV": 0.0, "states_at_fermi_level_with_spin_orbit_per_eV_per_atom": 0.75, "dimensions_of_bonding": 3, "is_polar": false, "nearest_neighbours_Å": {"Mn–Ni": 2.67, "Mn–Rh": 2.67, "Ni–Sn": 2.67}, "neighbours": {"Mn": "4 Ni at 2.67 Å, 4 Rh at 2.67 Å and 6 Sn at 3.08 Å", "Ni": "4 Sn at 2.67 Å, 4 Mn at 2.67 Å and 6 Rh at 3.08 Å", "Rh": "4 Mn at 2.67 Å, 4 Sn at 2.67 Å and 6 Ni at 3.08 Å", "Sn": "4 Ni at 2.67 Å, 4 Rh at 2.67 Å and 6 Mn at 3.08 Å"}, "lowest_mixture_of_other_formulas": [{"formula": "Rh2MnSn", "space_group": "Fm-3m", "share_of_atoms": 0.462, "formation_energy_eV_per_atom": -0.597, "structure_is_from": "the Materials Project"}, {"formula": "MnNi", "space_group": "Pm-3m", "share_of_atoms": 0.269, "formation_energy_eV_per_atom": -0.292, "structure_is_from": "the Materials Project"}, {"formula": "Ni6Sn5", "space_group": "C2/c", "share_of_atoms": 0.211, "formation_energy_eV_per_atom": -0.226, "structure_is_from": "our own calculations"}, {"formula": "RhSn2", "space_group": "Fm-3m", "share_of_atoms": 0.058, "formation_energy_eV_per_atom": -0.407, "structure_is_by_analogy": true}], "energy_above_that_mixture_meV_per_atom": 52}, "measured": ["Measured on RhNiMnSn (L2_1 Heusler, Fm-3m): saturation moment per atom 1.01 μB."], "structure": {"cell": {"a": 6.165}, "sites": [["Mn", "4a", 0, 0, 0], ["Ni", "4c", 0.25, 0.25, 0.25], ["Rh", "4d", 0.75, 0.75, 0.75], ["Sn", "4b", 0.5, 0.5, 0.5]], "relaxed_in": "r²SCAN", "before_relaxation": {"source": "a calculated one from the Materials Project", "space_group": "F-43m", "cell": {"a": 6.198}, "sites": [["Mn", "4a", 0, 0, 0], ["Ni", "4c", 0.25, 0.25, 0.25], ["Rh", "4d", 0.75, 0.75, 0.75], ["Sn", "4b", 0.5, 0.5, 0.5]]}}, "notes_on_the_results": {"notes": ["The formation energy is relative to antiferromagnetic δ-Mn (lower in r²SCAN than its usual form), ferromagnetic fcc Ni, fcc Rh and grey Sn."]}, "run_times": {"relaxation_and_ground_state": ["The learned potential PET-OMat, first guess at the structure, which DFT may not use (4 atoms): 6 s on 4 vCPUs (Intel Xeon).", "r²SCAN single point, 8 runs (spin-polarised): from 5 s (4 atoms, 1,024 k-points, light settings) to 53 s (16 atoms, 256 k-points, light settings) on 4 vCPUs, summing to 3.4 min.", "r²SCAN relaxation, 3 runs (spin-polarised): from 26 s (4 atoms, 9×9×9 k-mesh, 5 steps) to 70 s (4 atoms, 15×15×15 k-mesh, 4 steps) on 4 vCPUs (Intel Xeon), summing to 2.6 min.", "r²SCAN single point (4 atoms, 9×9×9 k-mesh, spin-polarised, light settings): 7 s on 4 vCPUs (AMD EPYC 9R45).", "r²SCAN single point with band energies (4 atoms, 15×15×15 k-mesh, bands at 132 k-points, spin-polarised): 13 s on 4 vCPUs (AMD EPYC 9R45).", "r²SCAN single point with density of states (4 atoms, 13×13×13 k-mesh, spin-polarised): 19 s on 4 vCPUs (Intel Xeon).", "r²SCAN+SOC single point with density of states (4 atoms, 13×13×13 k-mesh): 75 s on 16 vCPUs (AMD EPYC).", "Together these used 47 vCPU-minutes."]}}